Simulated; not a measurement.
{"formula": "TiMnPt6", "space_group": "P6_3/mmc", "property": "orbital make-up of the electronic states", "method": {"name": "r²SCAN, with Löwdin's projections of the states", "program": "our DFT code", "known_error": "In our tests on 61 crystals, our DFT code and VASP agreed within 0.05 eV on a centre and 1 point on a share nine times in ten, but another choice of orbitals often changes a share by 10 to 60% of itself, and typically moves a centre by 0.1 eV, or by 0.3 for an early metal's d and 0.7 for a metal's p."}, "notes": ["Our DFT code projects the states on free atoms' orbitals, made orthogonal by Löwdin's method, and our own script averages over energy, so counts and shares are approximate.", "A shell's centre is the mean energy of the middle 80% of its filled states, over all its element's atoms, and its marks are the means around their 10% and 90% points. Its count includes its share of the bonds, so a formally empty shell has one too.", "Energies are from the Fermi level, and states are counted down to −12 eV, or −17 for Ti 3d. A shell may have gaps between its marks, so its centre is a mean and needn't be a level. Weight in a distant band can pull a mark far out, and the centre too.", "Densities of states are of both spins, and are converged to about 5%, except beside narrow peaks and in dips. Those at the Fermi level are averaged over about 0.1 eV, so beside a steep edge they take in its tail.", "The rest of the states lies in shells that aren't named, such as most elements' outer s, or in no orbital, as between the atoms. Most metals' empty p shells aren't projected on, so their neighbours' counts and shares take in part of that weight.", "These states are calculated without spin–orbit coupling, which would split Pt 5d.", "The remaining notes are on the crystal's structure and ground state.", "r²SCAN can give a metal moments that are too large, or that the real one lacks, and can choose the wrong order."], "structure": {"cell": {"a": 5.53, "c": 9.077}, "sites": [["Ti", "2a", 0, 0, 0], ["Mn", "2c", "1/3", "2/3", 0.25], ["Pt", "6g", 0.5, 0, 0], ["Pt", "6h", 0.8322, 0.6644, 0.25]], "relaxed_in": "r²SCAN", "starting_structure": "a calculated one, made by putting other elements into a structure from the Materials Project or the Crystallography Open Database and relaxing it with the learned potential PET-OMat"}, "values": {"filled_shells": {"Ti 3d": {"electrons_per_atom": 2.8, "centre_eV": -2.73, "lower_mark_eV": -5.9, "upper_mark_eV": -0.5}, "Mn 3d": {"electrons_per_atom": 5.5, "centre_eV": -2.75, "lower_mark_eV": -5.2, "upper_mark_eV": -0.9}, "Pt 5d": {"electrons_per_atom": 9.0, "centre_eV": -3.59, "lower_mark_eV": -6.0, "upper_mark_eV": -1.1}}, "states_at_the_fermi_level_per_eV_per_atom": 0.8, "mean_states_per_eV_per_atom_in_ranges_from_the_fermi_level": {"−1.5 to 0 eV": 0.96, "−0.3 to 0 eV": 0.81, "0 to 0.3 eV": 0.72, "0 to 1.5 eV": 0.54}, "shares_at_the_fermi_level_percent": {"Pt 5d": 77, "Ti 3d": 8, "Mn 3d": 4, "the rest": 11}, "states_at_the_fermi_level_per_eV_per_atom_of_its_element": {"Ti 3d": 0.49, "Mn 3d": 0.25, "Pt 5d": 0.83}}, "ground_state": {"method": "r²SCAN", "program": "our DFT code", "energy_above_hull_meV_per_atom": 43, "magnetic_order": "antiferromagnetic"}, "notes_on_the_results": {"notes": ["Within 1.5 eV of the Fermi level the density of states, per eV and atom and averaged over about 0.1 eV, is highest (1.53) at the lower end of that range. Within 1.5 eV of the Fermi level it is lowest (0.11) at +0.50 eV.", "The remaining notes are on the crystal's structure and ground state.", "The crystal lies 43 meV per atom above another structure of this formula, one from Alexandria in space group P4/mmm."]}, "run_times": {"this_property": ["Our DFT code, r²SCAN single point with density of states (32 atoms, 112 k-points, 672-point k-mesh for the density of states, spin-polarised): 9.9 min on 16 vCPUs (Intel Xeon)."]}}